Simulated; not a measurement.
{"step": "H in the N vacancy → the vacancy + H on a nearby anion, in a cell of charge +2", "site": "a vacancy of N", "place": "5.9 Å into the Al₀.₂₅Ga₀.₇₅N from interface 2, the N face, (000-1), of Al₀.₂₅Ga₀.₇₅N under SiO₂", "stack": "SiO₂ on the polar faces of Al₀.₂₅Ga₀.₇₅N", "series": ["the reactions of one N vacancy (at N72, a vacancy of N) in a stack of SiO₂ on the polar faces of Al₀.₂₅Ga₀.₇₅N, by the reagent", "the step H in the N vacancy → the vacancy + H on a nearby anion, in a cell of charge +2, at the N vacancy of Al₀.₂₅Ga₀.₇₅N in a stack of SiO₂ on the polar faces of Al₀.₂₅Ga₀.₇₅N, by its depth at interface 1, the metal face, (0001), of Al₀.₂₅Ga₀.₇₅N under SiO₂"], "model": "The clean cell has 266 atoms and is 11.5 × 11.5 Å in the plane. It repeats 12 Å of Al₀.₂₅Ga₀.₇₅N and 13 Å of amorphous SiO₂, with no vacuum. In the plane the Al₀.₂₅Ga₀.₇₅N has r²SCAN's lattice constant of GaN (a = 3.184 Å). About a quarter of each plane's cations are Al, at random, but its band edges are an ordered alloy's. The film is one small, fully bonded network of about 2.3 g/cm³, which stands in for the glass. Interface 1 has nine Ga–O and three Al–O bonds to the film. Interface 2 has seven N–Si and four N–Ga bonds to the film, with four Ga atoms in the film beside it. Both faces' bonding was chosen by counting electrons, to fill every bond and to offset the crystal's polarisation. The cell has one threefold Al atom and three threefold O atoms. The cell began with the bonds of a model of SiO₂ on the polar faces of GaN. That is one of 48 networks that were annealed by switching bonds under a model of springs, with six H atoms on chosen sorts of site. The learned potential PET-MAD relaxed the lowest, and r²SCAN chose among eight for a low energy, a clean gap, a small field in the channel and a usual density. The cell was aged until 47 anneals and pushes with PET-MAD proposed nothing that r²SCAN put 0.01 eV lower. r²SCAN then relaxed its atoms and its period. A real interface has many local structures, and this is only one.", "method": "Plane-wave PAW DFT in our DFT code, with waves that fade out about a cutoff of 510 eV and end at 561, the one k-point (¼, ¼, ¼) and 0.01 eV of Gaussian smearing. A model of springs sketched routes for this step, with its possible partners and the sides from which they meet. A learned potential followed those, and proposed 4 routes. The meta-GGA r²SCAN took a single point at each one's top, and relaxed the ends of each, with all atoms free in a fixed lattice. It ran a climbing-image nudged elastic band of five inner images on 3 of them, and the one with about the lowest top is given, with a preference for the named bonds and for low ends. The screened hybrid HSE06 then relaxed that route's ends and band again. The values in the double range-separated hybrid HISS are single points on HSE06's structures. A charge's periodic images are removed by this study's own solution of Komsa and Pasquarello's model for layered dielectrics. A band edge is the bulk's in the same functional, lined up by the potential in its layer. Every functional's start, top and end were solved with a search for lower electronic states. This is one step at one site of one model, and another mechanism can be lower. The energies have no vibrations, tunnelling or temperature.", "known_errors": "Against 10 measured activation energies of H₂'s reaction with dangling bonds and of the H's loss, with zero-point terms, HSE06 was 0.35 eV off on average (16% of their size). That missed our marks, but beat predicting no change between like cases. The others' mean misses were: HISS 0.36 eV (17%), r²SCAN 0.39 eV (18%). At the Si and Ge of a channel, its barriers counted from H₂ in the gas were on average 0.33 eV too low (21%), and its energies to free an H atom 0.48 eV too high (18%). Some of the measured barriers count from H₂ dissolved in the oxide, which could move that first error by 0.1 eV (6%) either way. Those are all in Si, SiGe, SiC or SiO₂, and no other material's, passivant's or step's energy was checked. In 162 cases drawn at random, a wider search from another seed found a top over 0.1 eV lower in r²SCAN for 11, by up to 1.05 eV (65% of its barrier). In 124 cases, VASP's r²SCAN barrier on the same structures differed by 0.01 eV on average (0.9%).", "notes": ["In r²SCAN another route's end, with the products placed otherwise, lies 0.08 eV under this one's, so the barrier from there is that much higher."], "conventions": "The reaction energy is the end's less the start's. Each is this route's own local minimum, with the reactants or the products side by side, and their lowest form can lie well under it. Atoms keep their numbers in the clean stack, but for added ones and the site's own H, which follow those, and z runs across the layers. Each near atom is given in one periodic image, so a bond may cross the cell's edge. An IAO charge is an atom's charge in our DFT code's intrinsic atomic orbitals. This thin cell's gap is wider than the bulk's, so it can hold a carrier on atoms that it would leave in a thick layer.", "bonds_in_HSE06": {"broken": ["N71–Ga83"], "formed": ["N71–H267"]}, "barrier_eV": {"HSE06": 2.39, "HISS": 2.66, "r²SCAN": 2.36}, "reverse_barrier_eV": {"HSE06": 0.82, "HISS": 0.92, "r²SCAN": 0.7}, "reaction_energy_eV": {"HSE06": 1.57, "HISS": 1.74, "r²SCAN": 1.66}, "agreement_of_the_functionals": {"spread_of_the_barrier": "0.30 eV, or 13% of HSE06's barrier", "all_give_the_reaction_energy_one_sign": true}, "paths": {"HSE06": {"distance_along_it_angstrom": [0.0, 0.42, 0.89, 1.33, 1.83, 2.29, 2.69], "uncorrected_energy_eV": [0.0, 0.07, 0.44, 1.29, 2.39, 1.67, 1.56], "lengths_angstrom": {"N71–Ga83": [1.99, 1.98, 1.96, 1.97, 2.2, 2.42, 2.43], "N71–H267": [3.02, 2.83, 2.47, 2.05, 1.45, 1.05, 1.04], "Al84–H267": [1.99, 1.93, 1.86, 1.78, 1.76, 1.91, 2.1]}}, "r²SCAN": {"distance_along_it_angstrom": [0.0, 0.43, 0.9, 1.38, 1.84, 2.3, 2.67], "uncorrected_energy_eV": [0.0, 0.07, 0.44, 1.4, 2.36, 1.73, 1.65], "lengths_angstrom": {"N71–Ga83": [2.0, 1.98, 1.96, 2.0, 2.21, 2.42, 2.44], "N71–H267": [3.02, 2.83, 2.48, 2.0, 1.45, 1.05, 1.04], "Al84–H267": [1.98, 1.93, 1.85, 1.77, 1.75, 1.92, 2.1]}}}, "hydrogen's_vibrations_in_r²SCAN": {"moving_atoms_with_all_others_held": ["H267"], "harmonic_modes_per_cm": {"start": [693, 777, 856], "top": ["1331i", 829, 1476], "end": [804, 918, 3041]}, "zero_point_energy_to_add_eV": {"barrier": {"H": -0.001, "D": -0.001}, "reverse_barrier": {"H": -0.152, "D": -0.108}, "reaction_energy": {"H": 0.151, "D": 0.107}}}, "rates": {"about": "Estimates as (kT/h) exp(−barrier/kT), with any zero-point term above, and with no entropy or tunnelling. They are for atoms that already lie as at that end, so the supply of a reactant isn't in them. A barrier under 0.15 eV has none, nor has a path with no top between its ends, or an end that is held or that lies over a dip. The isotope ratio is from the harmonic partition functions of the modes above. An error of 0.1 eV is a factor of 18 at 125 °C, and of 6 at 400 °C.", "forward at 125 °C": {"log10_per_second": {"HSE06": -17.3, "HISS": -20.7, "r²SCAN": -16.9}, "spread_in_decades": 3.8, "rate_over_that_with_D_for_every_moving_H": 1.2}, "forward at 400 °C": {"log10_per_second": {"HSE06": -4.7, "HISS": -6.8, "r²SCAN": -4.5}, "spread_in_decades": 2.3, "rate_over_that_with_D_for_every_moving_H": 1.3}, "reverse at 125 °C": {"log10_per_second": {"HSE06": 4.5, "HISS": 3.2, "r²SCAN": 6.0}, "spread_in_decades": 2.8, "rate_over_that_with_D_for_every_moving_H": 3.9}, "reverse at 400 °C": {"log10_per_second": {"HSE06": 8.1, "HISS": 7.4, "r²SCAN": 9.0}, "spread_in_decades": 1.6, "rate_over_that_with_D_for_every_moving_H": 2.3}}, "electrons_in_HSE06": {"gap of Al₀.₂₅Ga₀.₇₅N, eV": 3.72, "start": {"iao_charges": {"H267": -0.22, "Al84": 1.03, "Al79": 1.06, "Ga77": 0.85, "Ga57": 0.85, "N71": -0.96}, "localised orbitals over the valence edge of Al₀.₂₅Ga₀.₇₅N": [{"eV": 3.62, "spin": "both", "filling": 0.0, "largest_shares": {"Ga77": 0.22, "H267": 0.2, "N92": 0.06, "N64": 0.06}}]}, "top": {"iao_charges": {"H267": 0.14, "Al84": 0.97, "Al79": 0.98, "Ga77": 0.79, "Ga57": 0.66, "N71": -0.92}, "localised orbitals over the valence edge of Al₀.₂₅Ga₀.₇₅N": [{"eV": -0.33, "spin": "both", "filling": 1.0, "largest_shares": {"H267": 0.16, "N71": 0.13, "Ga57": 0.07, "Al79": 0.06}}, {"eV": 2.58, "spin": "both", "filling": 0.0, "largest_shares": {"Ga77": 0.25, "H267": 0.15, "N71": 0.09, "Ga83": 0.05}}]}, "end": {"iao_charges": {"H267": 0.29, "Al84": 0.93, "Al79": 0.98, "Ga77": 0.62, "Ga57": 0.68, "N71": -0.92}, "localised orbitals over the valence edge of Al₀.₂₅Ga₀.₇₅N": [{"eV": -0.34, "spin": "both", "filling": 1.0, "largest_shares": {"Ga77": 0.13, "Al84": 0.1, "Ga57": 0.09, "Al79": 0.07}}, {"eV": 3.35, "spin": "both", "filling": 0.0, "largest_shares": {"Ga57": 0.16, "Ga77": 0.15, "H267": 0.08, "N39": 0.05}}]}}, "ends_in_HSE06": {"start": [{"atom": "H267", "bonds_angstrom": {}}, {"atom": "Al84", "bonds_angstrom": {"N71": 1.844, "N99": 1.86, "N66": 1.869}, "bond_angles_degrees": [113.1, 114.7, 115.3]}, {"atom": "Al79", "bonds_angstrom": {"N94": 1.838, "N67": 1.841, "N74": 1.847}, "bond_angles_degrees": [112.9, 115.4, 116.5]}, {"atom": "Ga77", "bonds_angstrom": {"N61": 1.879, "N64": 1.882, "N92": 1.886}, "bond_angles_degrees": [113.3, 116.3, 116.6]}, {"atom": "Ga57", "bonds_angstrom": {"N32": 1.87, "N34": 1.872, "N39": 1.892}, "bond_angles_degrees": [116.0, 118.9, 119.6]}, {"atom": "N71", "bonds_angstrom": {"Al84": 1.844, "Al56": 1.92, "Ga87": 1.969, "Ga83": 1.995}, "bond_angles_degrees": [103.1, 104.9, 110.0, 110.8, 112.2, 115.0]}], "end": [{"atom": "H267", "bonds_angstrom": {"N71": 1.037}}, {"atom": "Al84", "bonds_angstrom": {"N66": 1.856, "N99": 1.861, "N71": 1.912}, "bond_angles_degrees": [111.3, 111.6, 117.2]}, {"atom": "Al79", "bonds_angstrom": {"N67": 1.847, "N94": 1.85, "N74": 1.872}, "bond_angles_degrees": [112.4, 112.9, 115.3]}, {"atom": "Ga77", "bonds_angstrom": {"N61": 1.939, "N64": 1.951, "N92": 1.951}, "bond_angles_degrees": [105.7, 109.2, 109.3]}, {"atom": "Ga57", "bonds_angstrom": {"N32": 1.9, "N34": 1.916, "N39": 1.953}, "bond_angles_degrees": [111.2, 112.5, 112.6]}, {"atom": "N71", "bonds_angstrom": {"H267": 1.037, "Al84": 1.912, "Al56": 1.978, "Ga87": 2.085}, "bond_angles_degrees": [73.4, 83.1, 85.6, 115.6, 117.4, 119.2]}]}, "near_atoms_in_HSE06_angstrom": {"start": {"H267": [-0.7, 1.31, 0.47], "N71": [0.09, -1.6, 0.23], "Al84": [-1.23, -0.54, 0.97], "Ga57": [-0.76, 1.38, -2.03], "Al56": [0.1, -1.65, -1.69], "Ga87": [1.85, -1.13, 0.97], "N74": [2.29, 0.67, 0.32], "Al79": [1.19, 1.98, 1.01], "N39": [-1.23, -0.43, -2.34], "Ga59": [2.34, 0.62, -1.65], "N99": [-1.16, -0.39, 2.82], "N34": [1.01, 1.93, -2.25], "N66": [-2.92, -0.88, 0.26], "N42": [1.82, -1.15, -2.29], "Al51": [-2.96, -0.88, -1.68], "N94": [0.99, 1.95, 2.84], "Ga83": [-0.32, -3.4, 0.96], "Ga77": [-2.26, 2.86, 1.01], "Ga117": [-0.77, 1.41, 3.5], "N67": [1.41, 3.68, 0.35], "Al116": [0.1, -1.63, 3.63], "N38": [-0.33, -3.41, -2.27], "N65": [-2.1, -3.86, 0.26], "Ga82": [-4.28, 0.4, 0.93], "Al81": [-3.42, -2.66, 0.87], "N92": [-2.1, 2.73, 2.89], "Ga111": [-2.97, -0.87, 3.4]}, "top, those over 0.1 Å from the start": {"H267": [0.0, 0.0, 0.0], "N71": [0.1, -1.44, 0.18], "Al84": [-1.33, -0.53, 1.01], "Ga57": [-0.74, 1.35, -1.72]}, "end, those over 0.1 Å from the start": {"H267": [0.47, -0.42, -0.14], "N71": [0.11, -1.36, 0.14], "Al84": [-1.32, -0.4, 0.96], "Ga57": [-0.8, 1.4, -1.72], "Al56": [0.07, -1.65, -1.82], "Ga87": [1.98, -1.14, 1.04], "Ga83": [-0.36, -3.57, 1.03], "Ga77": [-2.07, 2.66, 0.91]}}, "other_routes_in_r²SCAN": ["Its top lies 0.01 eV over the given one's.", "Its top lies 0.03 eV over the given one's."], "run_times": ["r²SCAN relaxation in our DFT code (266 atoms): 43 s on 16 vCPUs (AMD EPYC).", "r²SCAN single point with a search for lower states in our DFT code, 4 runs (266 atoms): 146 to 361 s each on 16 vCPUs (AMD EPYC, Intel Xeon).", "sketches of the reaction's routes from a model of springs: 5 s on 2 vCPUs (AMD EPYC).", "searches for saddles and their ends with a learned potential, and not DFT (266 atoms): 139 s on one shared H100.", "r²SCAN single point in our DFT code, 4 runs (266 atoms): 68 to 186 s each on 16 vCPUs (AMD EPYC, Intel Xeon, Intel Xeon Platinum 8488C).", "r²SCAN relaxation of a reaction's end in our DFT code, 8 runs (266 atoms): 75 to 401 s each on 16 vCPUs (AMD EPYC, AMD EPYC 9755, Intel Xeon).", "r²SCAN elastic band in our DFT code, 3 runs (266 atoms): 1,030 to 1,221 s each on 16 vCPUs (AMD EPYC, Intel Xeon).", "HSE06 relaxation in our DFT code (266 atoms): 25 s on one H100.", "HSE06 single point with a search for lower states in our DFT code (266 atoms): 35 s on one H200.", "HSE06 relaxation of a reaction's end in our DFT code, 2 runs (266 atoms): 338 to 519 s each on 16 vCPUs (Intel Xeon).", "HSE06 elastic band in our DFT code (266 atoms): 1,871 s on 32 vCPUs (AMD EPYC).", "HSE06 single point with a search for lower states in our DFT code, 3 runs (266 atoms): 676 to 855 s each on 32 vCPUs (AMD EPYC, Intel Xeon).", "HISS single point with a search for lower states in our DFT code, 3 runs (266 atoms): 842 to 1,107 s each on 32 vCPUs (AMD EPYC).", "HISS single point with a search for lower states in our DFT code (266 atoms): 73 s on one H100.", "r²SCAN displacements of hydrogen in our DFT code, 3 runs (266 atoms): 173 to 239 s each on 16 vCPUs (AMD EPYC, Intel Xeon)."]}